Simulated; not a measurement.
{"formula": "C4H10CaN2O5", "space_group": "P-1", "property": "lattice thermal conductivity", "of": {"temperature_K": 300}, "method": {"name": "harmonic phonons by finite displacements in r²SCAN+rVV10", "program": "Our DFT code for the forces and phonopy 4.13 for the interpolation, with our own scripts for the force constants and sums", "known_error": "In our tests of r²SCAN, 11 of 136 crystals with a measured structure had an imaginary mode, and in 7 crystals whose lowest mode was at 20i to 73i cm⁻¹, VASP's lay within 9 cm⁻¹ of it."}, "notes": ["Wavevectors q are in the reciprocal axes of the conventional cell.", "The remaining notes are on the crystal's structure and ground state.", "The gap in r²SCAN+rVV10 is typically 20 to 30% too narrow, by our tests."], "structure": {"cell": {"a": 6.417, "b": 7.662, "c": 8.013, "alpha": 79.03, "beta": 80.83, "gamma": 72.04}, "sites": [["Ca", "2i", 0.1861, 0.1227, 0.0542], ["C", "2i", 0.015, 0.815, 0.3429], ["C", "2i", 0.2055, 0.8171, 0.4339], ["C", "2i", 0.3928, 0.7367, 0.8728], ["C", "2i", 0.4149, 0.3907, 0.225], ["O", "2i", -0.0034, 0.1083, 0.8104], ["O", "2i", 0.1173, 0.2693, 0.5716], ["O", "2i", 0.208, 0.7055, 0.8827], ["O", "2i", 0.2614, 0.3533, 0.8231], ["O", "2i", 0.4274, 0.8649, 0.9315], ["N", "2i", 0.1971, 0.3823, 0.2026], ["N", "2i", 0.3203, 0.951, 0.3446], ["H", "2i", 0.1195, 0.5019, 0.1305], ["H", "2i", 0.1084, 0.3767, 0.3199], ["H", "2i", 0.1426, 0.839, 0.5657], ["H", "2i", 0.2089, 0.343, 0.7166], ["H", "2i", 0.24, 0.4845, 0.8299], ["H", "2i", 0.3159, 0.6751, 0.4431], ["H", "2i", 0.3104, 0.0477, 0.4187], ["H", "2i", 0.4302, 0.5317, 0.1921], ["H", "2i", 0.4426, 0.3471, 0.3601], ["H", "2i", 0.4817, 0.8878, 0.3123]], "relaxed_in": "r²SCAN+rVV10", "starting_structure": "a measured one from the Crystallography Open Database"}, "values": {"conductivity_W_per_m_K": null}, "ground_state": {"method": "r²SCAN+rVV10", "program": "our DFT code", "energy_above_hull_meV_per_atom": 86, "magnetic_order": "none"}, "notes_on_the_results": {"notes": ["No conductivity was calculated, since the Boltzmann equation needs every phonon to be real.", "There are imaginary modes at 3 of the 8 wavevectors that were calculated. The lowest calculated mode is 36i cm⁻¹ at q = (1/2, 1/2, 0). It has 45% of its kinetic energy on O, 18% on C, 17% on N and 17% on H. H moves furthest. So the crystal would distort at 0 K, unless zero-point motion prevents it. Heat can make such a structure stable, which harmonic phonons can't show.", "The remaining notes are on the crystal's structure and ground state.", "Its volume ends 7% smaller than in the measured structure from which it began. The calculation leaves out thermal and zero-point expansion."]}, "run_times": {"this_property": ["Our DFT code, r²SCAN+rVV10 single point, 595 runs: from 5 s (44 atoms, 32 k-points) to 51 s (88 atoms, 16 k-points) on 16 vCPUs, summing to 3.0 h.", "Our DFT code, r²SCAN DFPT permittivity and Born charges with their ground state (44 atoms, 36 k-points, further k-points of its own for the field's response): 21 s on 16 vCPUs (AMD EPYC).", "phonopy, phonon spectrum and thermal properties from given force constants (44 atoms): 31 s on 4 vCPUs (AMD EPYC).", "phonopy, phonon density of states from given force constants (44 atoms): 10 s on 4 vCPUs (AMD EPYC).", "Together these used 48 vCPU-hours."]}}